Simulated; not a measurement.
{"formula": "Cs2RbInBi2", "space_group": "Ibam", "property": "refractive index and optical absorption", "method": {"name": "r²SCAN+rVV10 by independent particles, moved to HSE06's gap, without excitons, local fields, phonons or spin–orbit coupling", "program": "dft", "known_error": "In our test on PbTe, whose gap spin–orbit coupling nearly closes, this method falsely made it a solar cell of 28% efficiency."}, "notes": ["If p, d or f levels of Bi form a band edge, spin–orbit coupling mixes them, which can brighten a weak or forbidden transition, though not one that parity forbids, and can shrink the spread between polarisations.", "The onsets share the error of HSE06's gap. In our tests on 56 compounds of Tl, Pb or Bi, HSE06 without spin–orbit coupling missed the measured gap by 0.5 eV on average, and was usually too wide.", "The remaining notes are on the crystal's structure and ground state.", "The ground state's two gaps alone don't show whether spin–orbit coupling has inverted the bands.", "Without spin–orbit coupling, the gap in r²SCAN+rVV10 of a compound of Pb, Bi or Po can be far wider than the real one, as it is in PbTe and Bi₂Te₃.", "With spin–orbit coupling a gap in r²SCAN+rVV10 is usually too narrow, unless the bands are inverted, so it needn't be nearer the real one than the gap without."], "caution": "Some of these results are doubtful; see the notes after them.", "structure": {"cell": {"a": 8.485, "b": 16.808, "c": 7.76}, "sites": [["Cs", "8j", 0.2374, 0.3309, 0], ["Rb", "4a", 0, 0, 0.25], ["In", "4b", 0.5, 0, 0.25], ["Bi", "8j", 0.1895, 0.5978, 0]], "relaxed_in": "r²SCAN+rVV10", "starting_structure": "a calculated one from the Alexandria database"}, "values": {"refractive_index_at_long_wavelengths": 2.97, "electronic_permittivity": 8.83, "refractive_index_at_589_nm": 3.11, "refractive_index_at_589_nm_by_polarisation": {"along a": 2.92, "along b": 2.88, "along c": 3.5}, "birefringence_at_long_wavelengths": 0.215, "birefringence_at_589_nm": 0.619, "abbe_number": null, "onset_of_direct_absorption_at_1_per_μm_eV": 1.0, "onset_above_band_gap_eV": 0.25, "onset_of_direct_absorption_at_10_per_μm_eV": 1.61, "direct_absorption_at_589_nm_per_μm": 20, "efficiency_of_an_ideal_solar_cell_0.5_μm_thick_by_direct_absorption_percent": 21.1}, "ground_state": {"method": "r²SCAN+rVV10", "program": "dft", "energy_above_hull_meV_per_atom": 0, "magnetic_order": "none"}, "notes_on_the_results": {"notes": ["Spin–orbit coupling takes much of HSE06's gap, so this spectrum, which lacks it, may be far from the real one.", "Every transition is moved up by 0.24 eV, which makes the least direct gap 0.81 eV, as in HSE06. The band gap in HSE06 is 0.75 eV, and without phonons nothing is absorbed between the two.", "The transition across r²SCAN+rVV10's least direct gap, at Γ, is forbidden or nearly so: its Kane energy 2|p|²/m is under 0.01 eV. The first transition at that point whose mean Kane energy is 1 eV or more lies 0.10 eV higher.", "Some polarisation reaches 1 per μm at 0.92 eV, and at 1.05 eV all of them do, a spread of 0.12 eV. By axis, it is first reached at 0.92 eV along a, 1.02 eV along b and 1.05 eV along c.", "Up to 8 eV, the mean ε₂, smoothed by 0.1 eV, has a peak of 14 at 3.1 eV.", "Light of 589 nm lies above the direct gap, so the index there is the real part of a complex one, which we haven't tested and which can change fast with the wavelength. The mean index rises by 0.0425 from 656 to 486 nm, for an Abbe number of 49.4, which doesn't count, since the crystal absorbs at or near those wavelengths.", "Sunlight (AM1.5G) offers 57.6 mA/cm² above the band gap of 0.75 eV, of which a film 500 nm thick on a mirror, with no reflection at its front, absorbs 48.9 by direct transitions. With only the radiative loss of a perfect absorber with that gap, a film's efficiency would be 21.1%.", "Spin–orbit coupling, which is left out, narrows the least direct gap by 0.48 eV, and may move the onsets by as much. A solar cell's efficiency could be far from this one.", "Spin–orbit coupling may invert these bands, which would make this spectrum's edge false."]}, "run_times": {"this_property": ["HSE06 single point with band energies (12 atoms, 32 k-points, bands at 6 k-points): 44 s on 32 vCPUs (Intel Xeon).", "r²SCAN+rVV10 single point with independent-particle optics (12 atoms, 72 k-points, 36-point k-mesh for the optics, 161 bands, k·p interpolation between the k-points): 3.1 min on 4 vCPUs (Intel Xeon).", "r²SCAN+rVV10 single point with independent-particle optics (12 atoms, 72 k-points, 1 k-point for the optics, 23 empty bands): 1.9 min on 4 vCPUs (Intel Xeon).", "Together these used 44 vCPU-minutes."]}}